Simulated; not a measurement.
{"formula": "NaCN", "space_group": "Pmmn", "property": "orbital make-up of the electronic states", "method": {"name": "r²SCAN, with Löwdin's projections of the states", "program": "our DFT code", "known_error": "In our tests on 61 crystals, our DFT code and VASP agreed within 0.05 eV on a centre and 1 point on a share nine times in ten, but another choice of orbitals often changes a share by 10 to 60% of itself, and typically moves a centre by 0.1 eV, or by 0.3 for an early metal's d and 0.7 for a metal's p."}, "notes": ["Our DFT code projects the states on free atoms' orbitals, made orthogonal by Löwdin's method, and our own script averages over energy, so counts and shares are approximate.", "A shell's centre is the mean energy of the middle 80% of its filled states, over all its element's atoms, and its marks are the means around their 10% and 90% points. Its count includes its share of the bonds, so a formally empty shell has one too.", "What a shell has below the lowest energy that is counted, as in the 2s bands of N, O and F, is left out, so its count can be short.", "Energies are from the valence-band top, and states are counted down to −12 eV. A shell may have gaps between its marks, so its centre is a mean and needn't be a level. Weight in a distant band can pull a mark far out, and the centre too.", "The shares of the highest filled and the lowest empty state are means over any states that are degenerate with them. Those within 0.3 eV can differ, since a flatter band nearby can outweigh that state.", "The remaining notes are on the crystal's structure and ground state.", "The gap in r²SCAN is typically 20 to 30% too narrow, by our tests."], "caution": "Some of these results are doubtful; see the notes after them.", "values": {"filled_shells": {"C 2p": {"electrons_per_atom": 2.5, "centre_eV": -1.49, "lower_mark_eV": -2.8, "upper_mark_eV": -0.4}, "N 2p": {"electrons_per_atom": 3.7, "centre_eV": -2.14, "lower_mark_eV": -4.1, "upper_mark_eV": -0.8}}, "shares_within_0.3_eV_of_the_valence_band_top_percent": {"C 2p": 41, "N 2p": 20, "the rest": 39}, "shares_within_0.3_eV_of_the_conduction_band_bottom_percent": {"C 2p": 49, "N 2p": 37, "the rest": 14}, "shares_of_the_highest_filled_state_percent": {"C 2p": 43, "N 2p": 16, "the rest": 41}, "shares_of_the_lowest_empty_state_percent": {"C 2p": 48, "N 2p": 39, "the rest": 13}}, "structure": {"origin_choice": 2, "cell": {"a": 3.604, "b": 5.392, "c": 4.853}, "sites": [["Na", "2a", 0.25, 0.25, 0.2147], ["C", "2b", 0.25, 0.75, 0.3768], ["N", "2b", 0.25, 0.75, 0.1361]], "relaxed_in": "r²SCAN", "starting_structure": "a calculated one from the Materials Project"}, "ground_state": {"method": "r²SCAN", "program": "our DFT code", "energy_above_hull_meV_per_atom": 191, "magnetic_order": "none"}, "notes_on_the_results": {"notes": ["The rest of the states lies in shells that aren't named, such as most elements' outer s, or in no orbital, as between the atoms. At the highest filled state it is so large that the named shells are a poor description. Most metals' empty p shells aren't projected on, so their neighbours' counts and shares take in part of that weight.", "The remaining notes are on the crystal's structure and ground state.", "Learned potentials relaxed some other structures of this formula and put them higher, and DFT didn't calculate them, so one may still be lower."]}, "run_times": {"this_property": ["Our DFT code, r²SCAN single point with density of states (6 atoms, 175 k-points, 1,980-point k-mesh for the density of states): 14 s on 4 vCPUs (AMD EPYC)."]}}